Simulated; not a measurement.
{"material": "amorphous Fe₆₁B₂₄Zr₁₅", "nominal_atomic_percent": {"B": 24.0, "Fe": 61.0, "Zr": 15.0}, "how_its_cells_were_made": "The learned potential PET-OMat-S 1.0 cooled 4 melts of about 100 atoms (starting temperature 2800 to 3200 K) at 76 to 89 K/ps, with its pressure corrected to DFT's, to 45% of their starting temperature, and then to 300 K in a few ps. VASP, in r²SCAN at one k-point, with collinear spin from a ferromagnetic start, then relaxed each glass's atoms and volume at 0 K. So fast a quench leaves more disorder than a real glass has, and the composition may really crystallise or unmix.", "cell": "Number 4 of 4. One cell's values scatter about the glass's.", "atoms_in_the_cell": {"B": 24, "Fe": 61, "Zr": 15}, "structure": {"method": "A learned potential's quench, relaxed in r²SCAN by VASP.", "cubic_cell_side_angstrom": 10.589, "positions_angstrom": {"B": [[4.78, 0.48, 2.59], [4.62, 2.15, 2.98], [2.45, 9.8, 5.37], [1.49, 0.62, 2.36], [10.54, 8.89, 3.88], [9.82, 3.15, 3.74], [5.16, 7.98, 2.52], [6.1, 7.29, 10.2], [7.19, 0.87, 5.73], [4.43, 7.96, 9.66], [9.43, 6.19, 3.09], [7.3, 1.98, 8.22], [6.7, 0.52, 7.39], [4.3, 4.83, 4.9], [3.77, 2.3, 10.33], [3.6, 7.34, 2.78], [2.74, 4.52, 5.6], [5.53, 2.89, 10.36], [9.13, 8.33, 1.32], [1.05, 8.67, 5.56], [10.35, 5.72, 6.39], [2.35, 7.18, 1.46], [1.22, 7.12, 8.98], [5.18, 8.36, 5.84]], "Fe": [[5.17, 6.12, 8.84], [0.04, 9.75, 1.89], [6.42, 2.51, 6.52], [6.37, 9.7, 2.81], [7.89, 2.84, 4.67], [7.53, 6.21, 8.68], [4.4, 3.69, 1.42], [5.76, 9.17, 0.41], [7.14, 0.19, 9.47], [9.6, 4.36, 10.44], [10.44, 6.97, 4.66], [0.56, 2.24, 7.44], [9.55, 9.28, 5.71], [1.24, 2.55, 3.32], [9.09, 6.33, 1.03], [8.15, 10.09, 1.09], [6.38, 7.6, 4.28], [0.7, 4.09, 5.23], [7.47, 5.71, 3.24], [2.05, 8.22, 3.82], [7.0, 9.48, 5.52], [0.86, 0.03, 4.26], [3.12, 0.68, 3.91], [7.98, 2.47, 10.05], [8.05, 8.17, 10.11], [3.89, 10.03, 9.22], [5.81, 1.12, 4.29], [10.36, 2.33, 9.54], [8.59, 8.12, 3.36], [5.78, 3.65, 3.84], [4.17, 3.2, 6.6], [4.05, 3.97, 9.14], [5.11, 5.75, 3.01], [8.4, 3.78, 2.29], [1.77, 6.36, 5.68], [8.56, 7.03, 6.4], [5.23, 1.62, 8.68], [2.82, 1.97, 8.34], [9.82, 6.37, 8.89], [9.51, 0.1, 9.65], [8.78, 0.83, 7.18], [4.42, 6.85, 0.88], [4.04, 6.9, 4.87], [0.34, 7.44, 2.23], [8.95, 8.88, 8.01], [3.03, 1.78, 1.76], [6.92, 7.51, 1.64], [2.35, 8.3, 10.17], [2.11, 1.8, 5.78], [3.92, 5.52, 7.0], [10.14, 1.85, 5.37], [4.88, 0.75, 0.37], [9.11, 4.92, 4.77], [10.55, 4.62, 2.42], [10.5, 8.45, 10.23], [3.39, 3.07, 4.21], [6.34, 3.9, 8.49], [3.02, 6.07, 9.73], [0.87, 6.14, 0.24], [0.32, 7.58, 7.21], [4.36, 9.27, 4.18]], "Zr": [[0.98, 10.29, 7.41], [1.79, 3.69, 0.35], [10.0, 1.85, 1.47], [8.65, 0.31, 3.78], [6.72, 1.89, 1.8], [6.37, 5.41, 6.05], [6.19, 8.58, 8.01], [8.93, 3.9, 7.49], [3.25, 9.47, 1.68], [6.64, 4.97, 0.49], [1.66, 0.55, 10.37], [4.44, 0.24, 6.46], [1.49, 4.74, 7.92], [3.13, 8.01, 7.35], [2.37, 5.32, 3.13]]}}, "density": {"method": "The volume that VASP's r²SCAN gave after the learned potential's quench.", "known_error": "Against 31 measured amorphous metals it was 3% high on average, and its root-mean-square error in a change was 9%.", "g_per_cm3": 7.04}}